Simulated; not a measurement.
{"fragment": "Mo(cyclo[C(CH2)CHCHCHCHCH])", "formula": "MoC7H7", "face": "Mo(110)", "about": "Part of a network of reactions for the thermal atomic layer deposition of Mo on itself. The slab was cut from the crystal at rev-vdW-DF2's lattice (a = 3.149 Å), and is 6.7 Å thick, with its lowest 50% of atoms held. In rev-vdW-DF2's tests of this slab with Cl, CO and an adatom, a finer k-mesh than the energies' moved an energy of adsorption by up to 0.03 eV (1.5%), a wider cell (where the site was the same) by 0.02 eV (0.8%), and more held layers by 0.02 eV (0.9%), where the percentages are of those energies' mean size. ", "method": "Plane-wave PAW DFT. rev-vdW-DF2 made the structures and vibrations, from starts that learned potentials proposed, and r²SCAN+rVV10, optB88-vdW and RPBE are single points on those structures. optB88-vdW is close kin to rev-vdW-DF2, so their agreement shows little, and RPBE has no dispersion, so it binds large fragments too weakly. A star marks what is adsorbed. Each fragment is alone in its cell on a clean face, where a film that grows is crowded and rough. Energies are electronic, with no zero-point energy unless they say so. The slab is Mo64, with its lowest 32 atoms held, in a cell of 1.12 nm² by 22.5 Å, with a dipole correction. Its k-mesh is 2×2 shifted for structures and 3×3 for energies, which are extrapolated from a Gaussian smearing of 0.2 eV. Each energy had a search for lower electronic states. rev-vdW-DF2's also tested for a magnet, and the other methods have spin only where it found one. Free molecules and solids were relaxed in rev-vdW-DF2 too, in cells and meshes of their own, and each method has one cutoff for them and the slab. Atoms count as bonded within 1.22 times the sum of their covalent radii plus 0.1 Å, and hollows of different stacking aren't told apart. Wavenumbers are with the slab held still, so by the reduced mass the stretch of a bond to one of its atoms is too low, by up to about half where that atom is much the lighter.", "search": "The learned potential PET-MAD relaxed 112 starts, which were made by docking it at random sites. It then tried 96 changes to the lowest. Another learned potential relaxed 144 more starts. DFT relaxed 4 of the proposed structures.", "known_errors": ["Against 9 binding energies of H, O and small molecules on Ru, Rh and Ir, derived from measurements, the mean absolute error was 0.33 eV (29% of the mean size) in rev-vdW-DF2, 0.49 (43%) in r²SCAN+rVV10, 0.33 (29%) in optB88-vdW and 0.29 (25%) in RPBE. In rev-vdW-DF2, all of them were too strong. RPBE's error is mostly that of NH₃ and two alkanes, which it binds too weakly or not at all. In rev-vdW-DF2, 7 differences between them of over 0.2 eV (0.61 on average) were 25% off, and 100% had the right sign. So rev-vdW-DF2 missed our pass mark (0.2 eV and 25%, with differences under 50% off and 85% right in sign). Trends between faces are barely tested. No measured case had a halogen, a precursor or a large ligand, or was on Mo or a compound.", "In all 26 whole reactions that were checked against tabulated enthalpies (of metal halides, carbonyls and RuO₄), all four methods put the way from the gaseous precursor to the film too far uphill, by a mean 1.6 to 1.9 eV a molecule (47% to 57% of the mean size). Their spread doesn't show this error, and how it's shared among the steps is unknown.", "A random 75 early fragments were searched again, about three times as hard and from another seed. In rev-vdW-DF2 that found a state over 0.1 eV lower (3% of a mean formation energy) in 6 of them, by at most 0.8 eV. The larger ones among them had had about 50 to 65 starts on PET-MAD, where later ones have 112."], "first_starts_that_became_something_else_on_PET-MAD": {"Mo([CH]1[CH][CH]2[CH][CH][C]1[CH2]2)*": 2, "Mo(CH2CCHCHCCHC)* + 2 H*": 1}, "formation_energy_eV": {"reaction": "Mo(solid) + 7 CH4(g) → Mo(cyclo[C(CH2)CHCHCHCHCH])* + 10.5 H2(g)", "rev-vdW-DF2": 5.4, "r²SCAN+rVV10": 6.11, "optB88-vdW": 5.54, "RPBE": 8.09, "range": "2.69 eV, 43% of their mean size (0.71 eV without RPBE)", "signs": "agree"}, "in_rev-vdW-DF2": {"bonded": "Mo to 4 Mo; C to 2 Mo (×4); C to 1 Mo (×3)", "bonds_to_the_slab_Å": {"Mo1–Mo(s)": [2.4, 2.4, 2.75, 2.94], "C2–Mo(s)": [2.36, 2.42], "C5–Mo(s)": [2.15], "C6–Mo(s)": [2.45, 2.68], "C8–Mo(s)": [2.21], "C10–Mo(s)": [2.52, 2.58], "C12–Mo(s)": [2.25], "C14–Mo(s)": [2.46, 2.5]}, "own_bonds_Å": {"C2–C5": 1.48, "C5–C6": 1.44, "Mo1–C8": 2.48, "C6–C8": 1.48, "Mo1–H9": 2.14, "C8–C10": 1.47, "C10–C12": 1.44, "C5–C14": 1.46, "C12–C14": 1.46}, "bader_charge_e": -1.41, "bader_charges_e": {"Mo1": 0.03, "C2": -0.36, "C5": -0.14, "C6": -0.19, "C8": -0.26, "C10": -0.18, "C12": -0.18, "C14": -0.25}, "work_function_eV": {"clean": 4.84, "with_it": 3.9}, "d_band_centre_of_the_bonded_atoms_when_clean_eV": -0.21, "largest_move_of_a_slab_atom_Å": 0.18, "wavenumbers_cm-1": "88 109 125 171 184 225 240 285 297 327 403 486 493 546 563 639 652 677 733 820 841 849 873 919 946 971 1001 1018 1064 1083 1132 1209 1244 1309 1317 1331 1351 1387 2579 2767 2769 2891 2957 3041 3066", "poses_and_their_eV_above_it_on_the_structures_mesh": [["Mo to 4 Mo; C to 2 Mo (×4); C to 1 Mo (×3)", 0.0], ["Mo to 4 Mo; C to 3 Mo (×2); C to 1 Mo (×3); C to 2 Mo (×2)", 0.51], ["Mo to 3 Mo; C to 2 Mo (×2); C to 1 Mo (×4); C to 3 Mo", 0.53]], "structure_Å": "Mo1 0.00 0.00 1.86; C2 -5.89 0.71 1.94; H3 -6.78 1.32 2.27; H4 -5.96 -0.30 2.37; C5 -4.61 1.39 2.23; C6 -3.40 0.62 2.19; H7 -3.47 -0.44 2.48; C8 -2.08 1.25 2.36; H9 -1.46 0.81 3.20; C10 -2.03 2.72 2.29; H11 -1.12 3.19 2.69; C12 -3.23 3.51 2.28; H13 -3.24 4.48 2.79; C14 -4.49 2.83 2.01; H15 -5.42 3.42 2.23; Mo(s) -0.83 -1.33 0.04; Mo(s) -1.76 1.27 0.18; Mo(s) 1.89 -1.35 0.05; Mo(s) 0.96 1.25 0.05; Mo(s) -7.26 1.29 0.03; Mo(s) -4.52 1.22 0.10; Mo(s) -2.69 3.79 0.11; Mo(s) -5.48 3.86 0.01"}, "notes_on_the_results": {"doubts": ["It has a ring that lies on the slab, and holds its Mo by only one carbon, so it's well on the way to splitting."]}, "run_times": ["a search for a fragment's poses with the learned potential PET-MAD (79 atoms): 685 s on 16 vCPUs (AMD EPYC).", "relaxations with a learned potential, and not DFT (79 atoms): 28 s on one shared H100.", "rev-vdW-DF2 relaxation of a slab, 5 runs (64 to 79 atoms): 29 to 267 s each on 16 vCPUs (AMD EPYC).", "rev-vdW-DF2 single point on a slab, with a search for lower electronic states, 3 runs (64 to 79 atoms): 19 to 512 s each on 16 vCPUs (AMD EPYC).", "r²SCAN+rVV10 single point on a slab, with a search for lower electronic states, 2 runs (64 to 79 atoms): 123 to 260 s each on 16 vCPUs (AMD EPYC).", "optB88-vdW single point on a slab, with a search for lower electronic states, 2 runs (64 to 79 atoms): 37 to 85 s each on 16 vCPUs (AMD EPYC).", "RPBE single point on a slab, with a search for lower electronic states, 2 runs (64 to 79 atoms): 32 to 69 s each on 16 vCPUs (AMD EPYC).", "rev-vdW-DF2 force constants of an adsorbate by finite differences in the DFT code, 3 runs (79 atoms): 589 to 893 s each on 16 vCPUs (AMD EPYC)."]}